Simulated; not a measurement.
{"formula": "ScNbO4", "space_group": "P2/c", "property": "point defect", "of": {"defect": "Mg on Sc's site"}, "method": {"name": "DD-RSH-CAM supercell at one k-point, with the atoms relaxed from where r²SCAN left them after a search in PBEsol, and corrected for its size, with r²SCAN's changes of energy in a larger supercell of 240 atoms", "program": "VASP 6.6.1, with our DFT code for the band gap and the permittivities, and pydefect 0.10.1 for the correction", "known_error": "Four deep acceptors' levels were 0.4 to 1.2 eV deeper than measured; those tests had no larger supercell and no relaxation in the hybrid."}, "notes": ["Charges from +3 to −1 were calculated, in a supercell of 96 atoms whose images lie 11.2 Å apart. There, at one mean-value k-point, away from Γ, VASP relaxed 41 defect structures with PBEsol, and then, with r²SCAN, the best at each charge that the defect held. A relaxation stops, often at its first step in the second functional, once it is predicted to gain under 4 meV more in the first or 8 meV in the second, and that gain is counted. One that runs out of steps may have up to 50 meV left. The size correction (after Kumagai and Oba) uses a static permittivity of 19 to 32 by axis.", "This Mg has no valence electron left to give once the defect's charge is −1, so at +3 the further holes are on the host's atoms. Only the nearest neighbours are listed, so longer bonds may be left out.", "The remaining notes are on the crystal's structure and ground state.", "In a wide-gap oxide of Ti, V, Nb, Ta, Mo or W, the gap in r²SCAN is typically 0 to 15% below the measured edge of absorption, by our tests."], "structure": {"cell": {"a": 4.821, "b": 5.689, "c": 5.093, "beta": 91.08}, "sites": [["Sc", "2e", 0, 0.1824, 0.25], ["Nb", "2f", 0.5, 0.6838, 0.25], ["O", "4g", 0.236, 0.1144, 0.5928], ["O", "4g", 0.2815, 0.3937, 0.0621]], "relaxed_in": "r²SCAN", "starting_structure": "a calculated one from the Materials Project"}, "values": {"host_band_gap_eV": 6.3, "stable_charges": [3, 0, -1], "further_charges_may_be_stable": true, "transition_levels": [{"charges": "+3/0", "above_valence_band_eV": 1.56, "below_conduction_band_eV": 4.75}, {"charges": "0/-1", "above_valence_band_eV": 1.86, "below_conduction_band_eV": 4.45}], "capture_of_a_carrier": {"charge_before": 0, "captures": "electron", "zero_phonon_line_eV": 4.45, "relaxation_energy_eV": 1.68, "mean_phonon_energy_meV": 56, "huang_rhys_factor": 30.0, "classical_barrier_to_nonradiative_capture_eV": 1.13, "emission_peak_if_radiative_eV": 2.76, "emission_width_at_300_K_eV": 0.81}}, "ground_state": {"method": "r²SCAN", "program": "our DFT code", "energy_above_hull_meV_per_atom": 0, "magnetic_order": "none"}, "notes_on_the_results": {"notes": ["VASP then relaxed the perfect cell and five of the defect's structures in DD-RSH-CAM, on the same lattice. The perfect cell's atoms moved by up to 0.03 Å, which gained 0.32 eV, and the defect's structures were given the same moves beforehand. The valence-band top is the perfect cell's highest level, moved by r²SCAN's step from its k-point to the true top. The gap of 6.30 eV is DD-RSH-CAM's by our DFT code on r²SCAN's structure, plus the 0.14 eV by which relaxing widened it at the cell's k-point. DD-RSH-CAM's share of exact exchange falls from 100% at short range to 20% at long range, which is the inverse of the crystal's electronic permittivity, and is half way between at 0.3 Å. Where a band edge is made of d levels whose shell isn't full, DD-RSH-CAM's gap can be far too wide: by 1 to 3 eV in the monoxides from MnO to NiO (Liu et al., 2020, J. Phys.: Condens. Matter 32, 015502). In our tests it is 0.7 eV too wide in TiO₂, whose shell is empty, and in LiCoO₂, whose cobalt has no moment, it is 6.5 eV where HSE06 gives 4.2.", "With r²SCAN, VASP also relaxed the states that are stable or nearly so in a larger supercell, of 240 atoms whose images lie 15.4 Å apart, and corrected them likewise. That changed their energies by +0.19 eV at +3, −0.07 eV at +2, +0.08 eV at +1, −0.01 eV at 0 and −0.02 eV at −1. DD-RSH-CAM wasn't run in that cell, and its energies at those charges are given the same changes.", "As the Fermi level rises through the gap, the defect's charge goes from +3 to 0, then −1. (+3/0) lies 1.56 eV above the valence-band top and 4.75 eV below the conduction-band bottom. It takes more than one electron at once (negative U), and there the charge +2 lies 0.38 eV higher and +1 lies 0.07 eV higher. (0/−1) lies 1.86 eV above the valence-band top and 4.45 eV below the conduction-band bottom.", "Counting from the valence-band top, the study from r²SCAN's energies, in HSE06's gap of 5.1 eV, has (+3/0) at 0.78 eV; (0/−1) at 0.94 eV. That puts (+3/0) 4.35 eV and (0/−1) 4.19 eV below HSE06's conduction-band bottom. That study's energy at a charge of 0 isn't plain r²SCAN's, whose self-interaction tends to spread a carrier. The trapped hole's energy is taken from its orbital, as calculated in the same structure without that carrier.", "At a charge of −1, it has 6 O at 2.09 to 2.17 Å, where Sc had 6 O at 2.07 to 2.20 Å. At a charge of 0, with one unpaired electron and 80% of the atoms' spin on one O, it has 6 O at 2.06 to 2.16 Å, where Sc had 6 O at 2.07 to 2.20 Å. At a charge of +3, it has 4 O at 1.94 to 2.05 Å, where Sc had 6 O at 2.07 to 2.20 Å (of which 2 O are now 2.49 to 2.77 Å away), and lies 0.4 Å off the site, and one O atom has moved 1.7 Å off its site, and two O have formed a bond of 1.39 Å.", "At a charge of +1 it can rearrange, but the best such structure that was found misses being stable by 0.07 eV where it comes nearest: it has 6 O at 1.99 to 2.19 Å, where Sc had 6 O at 2.07 to 2.20 Å, and 2 O atoms have moved 0.7 Å off their sites, and two O have formed a bond of 1.46 Å.", "The defect's own relaxation in DD-RSH-CAM gained 0.19 eV at +3, 0.26 eV at +2, 0.05 eV at +1, 0.05 eV at 0 and 0.01 eV at −1. With self-interaction taken out, the study in r²SCAN traps a hole 0.94 eV from the valence-band top, at a charge of 0. Methods can differ by half an eV or more on such a carrier, even on one structure.", "At a charge of 0 the defect can capture an electron from the conduction-band bottom, which frees 4.45 eV. The atoms then move, by 2.7 amu^½ Å in mass-weighted distance, and give 1.68 eV to phonons, so the emission peaks at 2.76 eV. Of that relaxation, 0.32 eV is the correction for the cell's size, mostly for the ions' polarisation beyond it. The motion and its forces are only those within the cell. By the forces that set off that motion, the phonons' mean energy is 56 meV, and so the Huang–Rhys factor is 30. That makes the band 0.72 eV wide at half its height in the cold, and 0.81 eV at 300 K. The two states' parabolas cross 1.1 eV up, which is the classical barrier to capture without light. Any error in DD-RSH-CAM's gap passes into these energies. Stiff modes rule the phonons' mean energy, so the Huang–Rhys factor is a lower bound. This hybrid's light wasn't checked against measurement."]}, "run_times": {"this_property": ["Our DFT code, r²SCAN DFPT permittivity and Born charges with their ground state (12 atoms, 72 k-points, further k-points of its own for the field's response): 8 s on 16 vCPUs (AMD EPYC).", "Our DFT code, RPA@r²SCAN dielectric matrix at one q-point with its ground state (12 atoms, 4 k-points, 1,253 empty bands, 150 eV screening cutoff): 18 s on 16 vCPUs (AMD EPYC).", "Our DFT code, DD-RSH-CAM single point (12 atoms, 40 k-points): 40 s on 16 vCPUs (AMD EPYC).", "Our DFT code, DD-RSH-CAM's screened stand-in single point with band energies (12 atoms, 40 k-points, bands at 12 k-points): 88 s on 16 vCPUs (AMD EPYC).", "Our DFT code, r²SCAN single point (12 atoms, 72 k-points): 7 s on 4 vCPUs (AMD EPYC).", "Our DFT code, HSE06 single point with band energies (12 atoms, 40 k-points, bands at 12 k-points): 70 s on 16 vCPUs (AMD EPYC).", "Our DFT code, r²SCAN single point with band energies (12 atoms, 144 k-points, bands at 4 k-points): 11 s on 4 vCPUs (AMD EPYC).", "Our DFT code, r²SCAN DFPT Γ-point phonons, permittivity and Born charges with their ground state (12 atoms, 72 k-points, further k-points of its own for the field's response): 17 s on 16 vCPUs (AMD EPYC).", "pydefect, finite-size charge corrections, 60 runs: 2 to 4 s each on 4 vCPUs, summing to 2.5 min.", "Its runs, timed or not, include those on the perfect crystal, and the semilocal search for the defect's structures."]}}